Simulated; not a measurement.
{"formula": "TiMnRhGe", "space_group": "F-43m", "property": "barrier to an atom's migration", "of": {"atom": "Ge", "mechanism": "vacancy", "path": "the easiest"}, "method": {"name": "a search for hops in the learned potential PET-MAD, which gave no path to be calculated in r²SCAN", "program": "UPET 0.3.1 and ASE 3.30", "known_error": "Neutral vacancies in crystals with a gap weren't tested against measurements, but plain r²SCAN missed 15 measured barriers of other vacancies by 0.12 eV on average."}, "notes": ["The search ran in the learned potential PET-MAD, in a supercell of 64 atoms that repeats every 10.3 Å, with the crystal's lattice held. The potential has no notion of charge.", "Every barrier, place, length and energy here, but the perfect crystal's, comes from structures that the learned potential relaxed and DFT didn't.", "Within one search, any second potential only recalculates the energies, with no atom moved, and its figures aren't given here.", "The remaining notes are on the crystal's structure and ground state.", "In an intermetallic compound, boride, carbide or silicide of a transition metal, the gap in r²SCAN can be too wide as well as too narrow."], "values": {"barrier_eV": null}, "structure": {"cell": {"a": 5.942}, "sites": [["Ti", "4a", 0, 0, 0], ["Mn", "4c", 0.25, 0.25, 0.25], ["Rh", "4d", 0.75, 0.75, 0.75], ["Ge", "4b", 0.5, 0.5, 0.5]], "relaxed_in": "r²SCAN", "starting_structure": "a calculated one from the Open Quantum Materials Database"}, "ground_state": {"method": "r²SCAN", "program": "dft", "energy_above_hull_meV_per_atom": 134, "magnetic_order": "none"}, "notes_on_the_results": {"notes": ["No barrier is given, since the search in the learned potential found no path through the crystal among the hops of up to 6.3 Å that it screened. It dropped 2 of those, for lying over about 5 eV halfway or for sliding to another resting place. Longer hops weren't tried."]}, "run_times": {"this_property": ["The learned potential PET-MAD, relaxations and nudged elastic bands for a vacancy's hops, then single points of the smaller cell in PET-OMat (63 atoms, minima and saddles relaxed again with 255 atoms): 46 s on 16 vCPUs (Intel Xeon)."]}}